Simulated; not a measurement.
{"material": "Ag on Si(110)", "family": "semiconductors under one contact", "design": {"semiconductor": "Si", "face": "(110)", "contact": "Ag"}, "name": "Ag on Si(110)", "semiconductor": "Si", "semiconductor_face": "(110)", "contact": "Ag", "contact_structure": "fcc", "contact_space_group": "Fm-3m", "spin": "none, so any magnetic order is left out", "terminating_element": null, "segregated_element": null, "method": "Periodic cells of alternating semiconductor and contact, each with two interfaces and its own orientation of the contact, which takes the strain. The learned potential PET-MAD chose each cell's endings and arrangement. Our DFT code then relaxed all but the semiconductor's middle in r²SCAN (PAW, 480 eV). A barrier joins r²SCAN's Fermi level to the bulk's HSE06 band edges through the electrostatic potential in that middle, with spin–orbit coupling in the valence edge. It and the interface energy are means of the cell's two interfaces. The interface energy is against the bulk semiconductor and the strained contact, whose strain energy is the learned potential's, at the chemical potentials given, and against the pure element for any added atoms. A relaxation has settled once its forces are under 0.12 eV/Å and the next step promises under 0.03 eV, or once they are under 0.35 eV/Å and two steps have gained under 0.03 eV.", "check_against_measurements": {"summary": "The calculated electron barriers were compared with 84 published values, for cleanly laid metals and a few silicides on 16 semiconductors, and their difference between two semiconductors under one contact was 0.42 eV off (root mean square), or 0.38 eV without two partly finished cases. Diamond, SiC, GaN and ZnO were then set aside, as their barriers had been 0.6 to 1.2 eV off in separate checks of changing the contact, and on the other eleven it was 0.30 eV off, against 0.58 eV for predicting none, with barriers that were 0.16 eV too low on average, and nearly 0.4 eV on ZnS, ZnTe and CdTe. The difference between two contacts on one III–V crystal was worse than predicting none, and so was that between two nitrides or other such compounds on Si or Ge. On Ge, counting a later comparison, six of the seven contacts that were calculated under 0.35 eV measure 0.49 to 0.60. The ordered alloys, InAs, GaSb, AlSb, AlP, BP, BAs, BeTe, CdSe, the polar faces of CdS, compound contacts on any of these but Si and Ge, hole barriers, interface energies and the effect of changing the face are unchecked.", "properties": {"electron barrier": {"bar": "missed, with an error in a change of 0.42 eV, against a bar of 0.40 and 1.50 for predicting no change, once two partly finished cases are counted", "least_change_taken_as_resolved": "0.45 eV"}}, "failed": {"a barrier's change between two contacts on one III–V crystal": "an error in a change of 0.22 eV, against a bar of 0.40 and 0.17 for predicting no change", "a barrier's change between two nitrides or other such compounds on Si or Ge": "an error in a change of 0.36 eV, against a bar of 0.40 and 0.26 for predicting no change"}}, "notes": ["every interface is clean and at 0 K; the search lets the outer 3 to 4 Å of each crystal mix, which for a reactive metal can take up most or all of the contact, as that may be only 11 Å thick", "the search is short and can miss the lowest arrangement, and the barriers have no image lowering or band bending", "VASP supplied the band edges' small steps from the k-mesh to the true extrema, and the spin–orbit shift", "the k-mesh is shifted to leave out the zone's centre, so states at a band's very edge aren't sampled; a negative barrier means that the Fermi level lies in the band, and its size is rough"], "electron_barrier_eV": 0.67, "hole_barrier_eV": 0.44, "hse06_band_gap_eV": 1.12, "interface_energy_J_per_m2": 0.92, "values_are": "means over the cells", "cells_without_a_result": 0, "barrier_standard_error_eV": 0.07, "barrier_standard_error_is": "from the 0.14 eV by which such a contact's cells usually scatter", "chemical_potentials_against_the_elements_eV": {"Si": 0.0, "Ag": 0.0}, "cells": [{"contact_face": "(111)", "contact_strains_percent": [5.4, -1.1], "area_angstrom2": 83.7, "formula": "Ag66Si104", "electron_barrier_eV": 0.69, "hole_barrier_eV": 0.42, "interface_energy_J_per_m2": 0.89, "k_mesh": [4, 4, 1], "largest_force_eV_per_angstrom": 0.028, "relaxation_settled": true, "thickest_mixed_layer_angstrom": 0.0, "contact_atoms": 66, "contact_atoms_over_3.6_angstrom_from_the_semiconductors": 44, "structure_from_the_learned_potential": {"lattice_angstrom": [[7.693, 0.0, 0.0], [0.0, 10.879, 0.0], [-3.239, 3.973, 39.164]], "species": ["Ag", "Ag", "Ag", "Ag", "Ag", "Ag", "Ag", "Ag", "Ag", "Ag", "Ag", "Ag", "Ag", "Ag", "Ag", "Ag", "Ag", "Ag", "Ag", "Ag", "Ag", "Ag", "Si", "Si", "Si", "Si", "Si", "Si", "Si", "Si", "Si", "Si", "Si", "Si", "Si", "Si", "Si", "Si", "Si", "Si", "Si", "Si", "Si", "Si", "Si", "Si", "Si", "Si", "Si", "Si", "Si", "Si", "Si", "Si", "Si", "Si", "Si", "Si", "Si", "Si", "Si", "Si", "Si", "Si", "Si", "Si", "Si", "Si", "Si", "Si", "Si", "Si", "Si", "Si", "Si", "Si", "Si", "Si", "Si", "Si", "Si", "Si", "Si", "Si", "Si", "Si", "Si", "Si", "Si", "Si", "Si", "Si", "Si", "Si", "Si", "Si", "Si", "Si", "Si", "Si", "Si", "Si", "Si", "Si", "Si", "Si", "Si", "Si", "Si", "Si", "Si", "Si", "Si", "Si", "Si", "Si", "Si", "Si", "Si", "Si", "Si", "Si", "Si", "Si", "Si", "Si", "Ag", "Ag", "Ag", "Ag", "Ag", "Ag", "Ag", "Ag", "Ag", "Ag", "Ag", "Ag", "Ag", "Ag", "Ag", "Ag", "Ag", "Ag", "Ag", "Ag", "Ag", "Ag", "Ag", "Ag", "Ag", "Ag", "Ag", "Ag", "Ag", "Ag", "Ag", "Ag", "Ag", "Ag", "Ag", "Ag", "Ag", "Ag", "Ag", "Ag", "Ag", "Ag", "Ag", "Ag"], "cartesian_positions_angstrom": [[6.033, 5.471, -16.114], [3.21, 4.529, -16.106], [0.407, 3.449, -16.097], [1.786, 9.442, -16.099], [6.709, 8.425, -16.089], [1.116, 6.43, -16.076], [3.883, 7.396, -16.073], [7.436, 0.542, -16.059], [4.666, 10.437, -16.041], [5.247, 2.466, -16.033], [2.515, 1.416, -15.992], [3.475, 9.121, -13.892], [2.198, 3.21, -13.882], [4.923, 4.281, -13.815], [0.72, 8.028, -13.797], [5.61, 7.105, -13.766], [0.035, 5.173, -13.754], [6.927, 2.17, -13.741], [6.445, 10.144, -13.718], [2.823, 6.149, -13.341], [1.433, 0.422, -13.28], [4.255, 1.018, -13.28], [2.088, 8.201, -11.6], [3.698, 4.072, -11.577], [5.871, 8.268, -11.57], [7.627, 3.975, -11.566], [0.152, 9.607, -11.561], [5.63, 2.67, -11.557], [3.98, 9.688, -11.5], [1.834, 2.566, -11.482], [0.006, 5.44, -9.701], [5.787, 6.809, -9.703], [1.936, 6.812, -9.687], [3.845, 5.457, -9.673], [5.776, 1.372, -9.6], [7.699, 10.886, -9.593], [3.866, 0.034, -9.534], [1.927, 1.33, -9.526], [5.77, 8.124, -7.722], [0.016, 4.124, -7.72], [1.913, 8.144, -7.722], [3.869, 4.11, -7.718], [5.794, 2.751, -7.697], [7.681, 9.502, -7.694], [1.936, 2.761, -7.672], [3.85, 9.487, -7.675], [5.772, 6.799, -5.773], [5.776, 1.371, -5.779], [1.928, 6.805, -5.779], [1.926, 1.365, -5.77], [-0.0, -0.001, -5.775], [0.005, 5.447, -5.771], [3.852, 0.001, -5.77], [3.849, 5.443, -5.774], [0.0, 9.519, -3.846], [0.0, 4.08, -3.846], [3.846, 9.519, -3.846], [3.846, 4.08, -3.846], [1.923, 2.72, -3.846], [1.923, 8.159, -3.846], [5.77, 2.72, -3.846], [5.77, 8.159, -3.846], [1.923, 1.36, -1.923], [1.923, 6.8, -1.923], [5.77, 1.36, -1.923], [5.77, 6.8, -1.923], [3.846, 5.44, -1.923], [3.846, 0.0, -1.923], [0.0, 5.44, -1.923], [0.0, 0.0, -1.923], [3.846, 4.08, 0.0], [3.846, 9.519, 0.0], [0.0, 4.08, 0.0], [0.0, 9.519, 0.0], [5.77, 8.159, 0.0], [5.77, 2.72, 0.0], [1.923, 8.159, 0.0], [1.923, 2.72, 0.0], [5.77, 6.8, 1.923], [5.77, 1.36, 1.923], [1.923, 6.8, 1.923], [1.923, 1.36, 1.923], [0.0, 0.0, 1.923], [0.0, 5.44, 1.923], [3.846, 0.0, 1.923], [3.846, 5.44, 1.923], [0.0, 9.519, 3.846], [0.0, 4.08, 3.846], [3.846, 9.519, 3.846], [3.846, 4.08, 3.846], [1.923, 2.72, 3.846], [1.923, 8.159, 3.846], [5.77, 2.72, 3.846], [5.77, 8.159, 3.846], [1.918, 1.353, 5.77], [1.92, 6.807, 5.779], [5.764, 1.36, 5.777], [5.767, 6.798, 5.768], [3.838, 5.436, 5.775], [3.842, -0.0, 5.777], [-0.001, 5.433, 5.776], [-0.006, -0.0, 5.774], [5.767, 8.186, 7.672], [-0.009, 4.036, 7.681], [3.818, 4.052, 7.686], [1.928, 8.18, 7.701], [0.003, 9.542, 7.715], [5.744, 2.698, 7.719], [3.848, 9.548, 7.723], [1.911, 2.672, 7.719], [5.749, 6.749, 9.522], [-0.006, 5.45, 9.552], [3.823, 5.436, 9.584], [1.9, 6.796, 9.603], [7.667, 0.009, 9.668], [5.759, 1.365, 9.683], [1.927, 1.342, 9.691], [3.843, 10.856, 9.708], [5.674, 7.966, 11.486], [0.098, 4.208, 11.516], [1.76, 8.114, 11.544], [3.948, 4.172, 11.555], [7.513, 9.49, 11.558], [2.001, 2.801, 11.55], [3.774, 9.392, 11.585], [5.874, 2.745, 11.604], [0.135, 6.533, 13.245], [5.023, 5.879, 13.332], [6.482, 0.78, 13.372], [2.316, 4.769, 13.619], [3.69, 10.676, 13.732], [4.339, 2.642, 13.758], [1.572, 1.721, 13.76], [2.832, 7.657, 13.798], [0.86, 9.772, 13.833], [5.795, 8.701, 13.874], [7.09, 3.74, 13.883], [4.012, 4.464, 15.974], [6.751, 5.502, 16.007], [1.83, 6.351, 16.056], [5.41, 10.405, 16.062], [4.617, 7.374, 16.053], [0.467, 0.513, 16.083], [1.187, 3.469, 16.08], [7.491, 8.347, 16.089], [6.053, 2.406, 16.083], [3.262, 1.445, 16.094], [2.572, 9.397, 16.097], [4.974, 1.15, 18.418], [2.17, 0.175, 18.426], [7.075, 10.053, 18.403], [5.677, 4.13, 18.372], [2.885, 3.155, 18.394], [0.079, 2.154, 18.42], [6.352, 7.084, 18.404], [3.567, 6.076, 18.394], [0.754, 5.118, 18.418], [4.269, 9.066, 18.4], [1.474, 8.052, 18.413], [4.564, 2.838, 20.736], [1.769, 1.842, 20.762], [6.663, 0.839, 20.752], [5.276, 5.769, 20.742], [2.467, 4.809, 20.757], [7.374, 3.816, 20.763], [5.952, 8.754, 20.739], [3.157, 7.74, 20.748], [0.348, 6.764, 20.779], [3.87, 10.736, 20.737], [1.072, 9.742, 20.733]]}, "structure_relaxed_in_r2scan": {"lattice_angstrom": [[7.693, 0.0, 0.0], [0.0, 10.879, 0.0], [-3.231, 3.976, 39.112]], "species": ["Ag", "Ag", "Ag", "Ag", "Ag", "Ag", "Ag", "Ag", "Ag", "Ag", "Ag", "Ag", "Ag", "Ag", "Ag", "Ag", "Ag", "Ag", "Ag", "Ag", "Ag", "Ag", "Si", "Si", "Si", "Si", "Si", "Si", "Si", "Si", "Si", "Si", "Si", "Si", "Si", "Si", "Si", "Si", "Si", "Si", "Si", "Si", "Si", "Si", "Si", "Si", "Si", "Si", "Si", "Si", "Si", "Si", "Si", "Si", "Si", "Si", "Si", "Si", "Si", "Si", "Si", "Si", "Si", "Si", "Si", "Si", "Si", "Si", "Si", "Si", "Si", "Si", "Si", "Si", "Si", "Si", "Si", "Si", "Si", "Si", "Si", "Si", "Si", "Si", "Si", "Si", "Si", "Si", "Si", "Si", "Si", "Si", "Si", "Si", "Si", "Si", "Si", "Si", "Si", "Si", "Si", "Si", "Si", "Si", "Si", "Si", "Si", "Si", "Si", "Si", "Si", "Si", "Si", "Si", "Si", "Si", "Si", "Si", "Si", "Si", "Si", "Si", "Si", "Si", "Si", "Si", "Ag", "Ag", "Ag", "Ag", "Ag", "Ag", "Ag", "Ag", "Ag", "Ag", "Ag", "Ag", "Ag", "Ag", "Ag", "Ag", "Ag", "Ag", "Ag", "Ag", "Ag", "Ag", "Ag", "Ag", "Ag", "Ag", "Ag", "Ag", "Ag", "Ag", "Ag", "Ag", "Ag", "Ag", "Ag", "Ag", "Ag", "Ag", "Ag", "Ag", "Ag", "Ag", "Ag", "Ag"], "cartesian_positions_angstrom": [[6.052, 5.473, -16.103], [3.242, 4.53, -16.089], [0.41, 3.45, -16.075], [1.801, 9.424, -16.097], [6.72, 8.42, -16.076], [1.142, 6.42, -16.073], [3.906, 7.401, -16.067], [7.458, 0.538, -16.041], [4.679, 10.439, -16.03], [5.26, 2.457, -16.015], [2.527, 1.408, -15.986], [3.479, 9.13, -13.903], [2.203, 3.195, -13.901], [4.926, 4.296, -13.801], [0.75, 8.003, -13.796], [5.626, 7.11, -13.753], [0.062, 5.178, -13.74], [6.892, 2.156, -13.73], [6.475, 10.136, -13.722], [2.842, 6.145, -13.289], [1.421, 0.438, -13.257], [4.253, 0.987, -13.262], [2.074, 8.188, -11.566], [3.678, 4.075, -11.554], [5.859, 8.279, -11.558], [7.597, 3.963, -11.56], [0.155, 9.592, -11.553], [5.595, 2.676, -11.543], [3.943, 9.67, -11.507], [1.827, 2.577, -11.5], [-0.002, 5.44, -9.702], [5.779, 6.809, -9.698], [1.928, 6.803, -9.665], [3.838, 5.461, -9.658], [5.761, 1.362, -9.603], [7.693, 10.891, -9.6], [3.849, 0.027, -9.543], [1.918, 1.337, -9.539], [5.765, 8.13, -7.723], [0.007, 4.116, -7.727], [1.902, 8.148, -7.718], [3.866, 4.104, -7.717], [5.788, 2.742, -7.7], [7.672, 9.508, -7.699], [1.931, 2.761, -7.681], [3.84, 9.486, -7.683], [5.771, 6.797, -5.776], [5.772, 1.367, -5.779], [1.921, 6.802, -5.779], [1.924, 1.365, -5.776], [-0.003, -0.001, -5.777], [0.001, 5.444, -5.776], [3.848, -0.003, -5.776], [3.848, 5.442, -5.776], [0.0, 9.519, -3.846], [0.0, 4.08, -3.846], [3.846, 9.519, -3.846], [3.846, 4.08, -3.846], [1.923, 2.72, -3.846], [1.923, 8.159, -3.846], [5.77, 2.72, -3.846], [5.77, 8.159, -3.846], [1.923, 1.36, -1.923], [1.923, 6.8, -1.923], [5.77, 1.36, -1.923], [5.77, 6.8, -1.923], [3.846, 5.44, -1.923], [3.846, 0.0, -1.923], [0.0, 5.44, -1.923], [0.0, 0.0, -1.923], [3.846, 4.08, 0.0], [3.846, 9.519, 0.0], [0.0, 4.08, 0.0], [0.0, 9.519, 0.0], [5.77, 8.159, 0.0], [5.77, 2.72, 0.0], [1.923, 8.159, 0.0], [1.923, 2.72, 0.0], [5.77, 6.8, 1.923], [5.77, 1.36, 1.923], [1.923, 6.8, 1.923], [1.923, 1.36, 1.923], [0.0, 0.0, 1.923], [0.0, 5.44, 1.923], [3.846, 0.0, 1.923], [3.846, 5.44, 1.923], [0.0, 9.519, 3.846], [0.0, 4.08, 3.846], [3.846, 9.519, 3.846], [3.846, 4.08, 3.846], [1.923, 2.72, 3.846], [1.923, 8.159, 3.846], [5.77, 2.72, 3.846], [5.77, 8.159, 3.846], [1.921, 1.354, 5.775], [1.919, 6.808, 5.782], [5.762, 1.361, 5.78], [5.767, 6.802, 5.774], [3.838, 5.44, 5.775], [3.843, -0.0, 5.779], [-0.001, 5.434, 5.779], [-0.004, 0.002, 5.776], [5.772, 8.191, 7.68], [-0.009, 4.039, 7.687], [3.817, 4.067, 7.692], [1.93, 8.182, 7.706], [0.007, 9.544, 7.718], [5.739, 2.71, 7.718], [3.848, 9.548, 7.73], [1.916, 2.681, 7.723], [5.758, 6.758, 9.531], [-0.003, 5.448, 9.557], [3.829, 5.45, 9.592], [1.9, 6.799, 9.608], [7.667, 0.032, 9.653], [5.756, 1.374, 9.67], [1.932, 1.349, 9.691], [3.846, 10.859, 9.713], [5.698, 7.984, 11.496], [0.09, 4.198, 11.521], [1.745, 8.134, 11.538], [3.961, 4.174, 11.554], [7.514, 9.511, 11.528], [2.012, 2.818, 11.547], [3.778, 9.387, 11.584], [5.875, 2.753, 11.586], [0.162, 6.491, 13.206], [5.04, 5.89, 13.333], [6.477, 0.762, 13.331], [2.369, 4.768, 13.652], [3.702, 10.67, 13.734], [4.367, 2.624, 13.772], [1.576, 1.713, 13.75], [2.813, 7.65, 13.795], [0.852, 9.783, 13.829], [5.806, 8.68, 13.899], [7.103, 3.739, 13.897], [4.014, 4.466, 15.978], [6.745, 5.5, 16.003], [1.818, 6.354, 16.052], [5.385, 10.399, 16.074], [4.609, 7.366, 16.056], [0.453, 0.511, 16.083], [1.183, 3.466, 16.073], [7.483, 8.362, 16.101], [6.044, 2.402, 16.077], [3.244, 1.447, 16.092], [2.565, 9.392, 16.097], [4.969, 1.159, 18.403], [2.17, 0.17, 18.415], [7.06, 10.058, 18.401], [5.674, 4.139, 18.365], [2.891, 3.164, 18.379], [0.081, 2.161, 18.404], [6.358, 7.074, 18.396], [3.559, 6.084, 18.388], [0.762, 5.117, 18.409], [4.262, 9.049, 18.404], [1.466, 8.055, 18.41], [4.58, 2.837, 20.712], [1.789, 1.85, 20.724], [6.684, 0.84, 20.715], [5.276, 5.772, 20.716], [2.483, 4.801, 20.731], [7.378, 3.82, 20.732], [5.97, 8.738, 20.719], [3.158, 7.733, 20.73], [0.364, 6.75, 20.754], [3.89, 10.737, 20.706], [1.084, 9.746, 20.706]]}}, {"contact_face": "(100)", "contact_strains_percent": [4.8, -1.2], "area_angstrom2": 104.6, "formula": "Ag86Si130", "electron_barrier_eV": 0.68, "hole_barrier_eV": 0.44, "interface_energy_J_per_m2": 0.98, "k_mesh": [4, 2, 1], "largest_force_eV_per_angstrom": 0.032, "relaxation_settled": true, "thickest_mixed_layer_angstrom": 0.0, "contact_atoms": 86, "contact_atoms_over_3.6_angstrom_from_the_semiconductors": 60, "structure_from_the_learned_potential": {"lattice_angstrom": [[-7.693, 5.44, 0.0], [-3.846, -10.879, 0.0], [-0.025, -3.649, 39.671]], "species": ["Ag", "Ag", "Ag", "Ag", "Ag", "Ag", "Ag", "Ag", "Ag", "Ag", "Ag", "Ag", "Ag", "Ag", "Ag", "Ag", "Ag", "Ag", "Ag", "Ag", "Ag", "Ag", "Ag", "Ag", "Ag", "Si", "Si", "Si", "Si", "Si", "Si", "Si", "Si", "Si", "Si", "Si", "Si", "Si", "Si", "Si", "Si", "Si", "Si", "Si", "Si", "Si", "Si", "Si", "Si", "Si", "Si", "Si", "Si", "Si", "Si", "Si", "Si", "Si", "Si", "Si", "Si", "Si", "Si", "Si", "Si", "Si", "Si", "Si", "Si", "Si", "Si", "Si", "Si", "Si", "Si", "Si", "Si", "Si", "Si", "Si", "Si", "Si", "Si", "Si", "Si", "Si", "Si", "Si", "Si", "Si", "Si", "Si", "Si", "Si", "Si", "Si", "Si", "Si", "Si", "Si", "Si", "Si", "Si", "Si", "Si", "Si", "Si", "Si", "Si", "Si", "Si", "Si", "Si", "Si", "Si", "Si", "Si", "Si", "Si", "Si", "Si", "Si", "Si", "Si", "Si", "Si", "Si", "Si", "Si", "Si", "Si", "Si", "Si", "Si", "Si", "Si", "Si", "Si", "Si", "Si", "Si", "Si", "Si", "Si", "Si", "Si", "Si", "Si", "Si", "Si", "Si", "Si", "Si", "Si", "Si", "Ag", "Ag", "Ag", "Ag", "Ag", "Ag", "Ag", "Ag", "Ag", "Ag", "Ag", "Ag", "Ag", "Ag", "Ag", "Ag", "Ag", "Ag", "Ag", "Ag", "Ag", "Ag", "Ag", "Ag", "Ag", "Ag", "Ag", "Ag", "Ag", "Ag", "Ag", "Ag", "Ag", "Ag", "Ag", "Ag", "Ag", "Ag", "Ag", "Ag", "Ag", "Ag", "Ag", "Ag", "Ag", "Ag", "Ag", "Ag", "Ag", "Ag", "Ag", "Ag", "Ag", "Ag", "Ag", "Ag", "Ag", "Ag", "Ag", "Ag", "Ag"], "cartesian_positions_angstrom": [[-5.708, -0.204, -15.897], [-3.868, -3.845, -15.891], [-6.73, -2.976, -15.853], [-2.845, -1.068, -15.845], [-4.849, -6.522, -15.801], [-4.729, 2.478, -15.805], [-10.556, -4.743, -15.784], [-9.669, -1.998, -15.769], [-8.633, 0.695, -15.775], [-7.596, 3.393, -15.767], [-7.702, -5.62, -15.757], [-5.722, -9.304, -15.748], [-7.575, -1.165, -13.942], [-2.001, -2.888, -13.942], [-4.789, -2.021, -13.937], [-6.715, -7.461, -13.864], [-6.39, 1.483, -13.739], [-3.185, -5.536, -13.734], [-8.746, -3.816, -13.695], [-0.823, -0.233, -13.694], [-3.873, -8.413, -13.664], [-9.546, -6.514, -13.663], [-5.941, -4.63, -13.506], [-3.623, 0.584, -13.488], [-8.633, 0.694, -12.248], [-5.726, -2.795, -11.624], [-3.863, -1.262, -11.617], [-5.706, -8.116, -11.593], [-7.738, -6.827, -11.587], [-3.773, -6.718, -11.575], [-5.821, 2.657, -11.575], [-9.632, -2.779, -11.539], [-7.649, 4.163, -11.535], [-1.914, -2.548, -11.406], [-7.673, -1.507, -11.404], [-7.68, -5.433, -9.681], [-1.92, 1.37, -9.686], [-5.743, -4.091, -9.659], [-3.855, 0.027, -9.652], [-9.608, -4.093, -9.614], [-3.837, -10.849, -9.608], [-3.824, -5.433, -9.612], [-5.773, 1.37, -9.612], [-1.916, -4.069, -9.585], [-7.68, 0.005, -9.579], [-5.758, -2.725, -7.72], [-5.768, -8.163, -7.731], [-7.68, -6.788, -7.73], [-3.843, -1.346, -7.718], [-9.607, -2.726, -7.693], [-7.689, 4.096, -7.692], [-5.764, 2.737, -7.696], [-3.839, -6.806, -7.699], [-1.916, -2.7, -7.668], [-7.686, -1.372, -7.667], [-5.764, -4.075, -5.781], [-5.762, 1.369, -5.774], [-1.924, -4.082, -5.764], [-5.771, -9.512, -5.785], [-9.608, -4.081, -5.768], [-3.846, 0.001, -5.779], [-7.684, -5.443, -5.784], [0.001, 0.008, -5.766], [-3.848, -5.444, -5.773], [-7.686, 0.007, -5.763], [-3.846, -1.36, -3.846], [-7.693, -6.8, -3.846], [-7.693, 4.08, -3.846], [-3.846, -6.8, -3.846], [-7.693, -1.36, -3.846], [-5.77, -8.159, -3.846], [-5.77, -2.72, -3.846], [-9.616, -2.72, -3.846], [-1.923, -2.72, -3.846], [-5.77, 2.72, -3.846], [-5.77, -9.519, -1.923], [-5.77, -4.08, -1.923], [-9.616, -4.08, -1.923], [-1.923, -4.08, -1.923], [-5.77, 1.36, -1.923], [-3.846, -5.44, -1.923], [-3.846, 0.0, -1.923], [-7.693, 0.0, -1.923], [0.0, 0.0, -1.923], [-7.693, -5.44, -1.923], [-3.846, -6.8, 0.0], [-3.846, -1.36, 0.0], [-7.693, -1.36, 0.0], [-7.693, 4.08, 0.0], [-7.693, -6.8, 0.0], [-1.923, -2.72, 0.0], [-5.77, -8.159, 0.0], [-5.77, 2.72, 0.0], [-9.616, -2.72, 0.0], [-5.77, -2.72, 0.0], [-1.923, -4.08, 1.923], [-5.77, -9.519, 1.923], [-5.77, 1.36, 1.923], [-9.616, -4.08, 1.923], [-5.77, -4.08, 1.923], [0.0, 0.0, 1.923], [-3.846, -5.44, 1.923], [-7.693, -5.44, 1.923], [-7.693, 0.0, 1.923], [-3.846, 0.0, 1.923], [-7.693, 4.08, 3.846], [-3.846, -6.8, 3.846], [-7.693, -6.8, 3.846], [-7.693, -1.36, 3.846], [-3.846, -1.36, 3.846], [-9.616, -2.72, 3.846], [-1.923, -2.72, 3.846], [-5.77, -2.72, 3.846], [-5.77, 2.72, 3.846], [-5.77, -8.159, 3.846], [-9.616, -4.076, 5.772], [-1.923, -4.086, 5.768], [-5.779, -4.076, 5.784], [-5.772, 1.361, 5.779], [-5.777, -9.527, 5.763], [-7.692, -0.007, 5.785], [-0.0, 0.003, 5.765], [-3.855, -0.008, 5.775], [-7.699, -5.443, 5.781], [-3.854, -5.436, 5.768], [-7.7, 4.058, 7.666], [-5.776, -8.151, 7.67], [-3.853, -1.378, 7.697], [-9.625, -2.713, 7.697], [-3.856, -6.794, 7.69], [-1.928, -2.736, 7.694], [-7.704, -6.797, 7.717], [-7.695, -1.357, 7.729], [-5.772, 2.704, 7.721], [-5.784, -2.733, 7.732], [-11.547, -5.451, 9.58], [-1.938, 1.354, 9.585], [-9.64, -4.085, 9.609], [-3.846, -0.011, 9.613], [-3.856, -5.426, 9.609], [-1.935, -4.109, 9.611], [-7.723, -5.428, 9.652], [-5.764, 1.332, 9.657], [-7.7, -0.01, 9.683], [-5.786, -4.088, 9.681], [-7.703, 3.913, 11.404], [-5.787, -8.006, 11.403], [-3.829, -6.736, 11.536], [-1.965, -2.802, 11.539], [-3.801, -1.302, 11.574], [-9.692, -2.802, 11.572], [-7.76, -1.407, 11.586], [-5.73, -2.702, 11.591], [-7.736, -6.721, 11.618], [-5.753, 2.627, 11.62], [-0.97, 0.674, 12.242], [-7.501, -4.874, 13.486], [-5.976, 0.787, 13.492], [-9.576, -1.097, 13.656], [-3.901, -2.988, 13.662], [-4.701, -5.688, 13.688], [-8.775, 1.603, 13.693], [-3.216, -0.11, 13.728], [-10.27, -3.974, 13.734], [-6.74, -2.042, 13.857], [-8.66, -7.485, 13.932], [-7.6, 4.254, 13.936], [-5.875, -8.344, 13.937], [-5.748, -3.884, 15.747], [-7.727, -0.204, 15.747], [-4.813, -10.203, 15.768], [-2.006, -2.017, 15.761], [-3.78, -7.507, 15.762], [-2.893, -4.763, 15.779], [-8.601, -2.985, 15.796], [-4.875, -1.103, 15.798], [-6.718, -6.527, 15.845], [-6.755, 2.44, 15.842], [-9.582, -5.663, 15.888], [-3.891, 1.576, 15.891], [-9.602, -1.142, 17.797], [-6.735, -2.044, 17.802], [-3.867, -2.95, 17.808], [-10.582, -3.849, 17.815], [-7.671, -4.754, 17.848], [-4.785, -5.675, 17.813], [-7.726, 4.302, 17.8], [-8.663, -7.483, 17.859], [-5.747, -8.392, 17.811], [-8.686, 1.586, 17.804], [-5.806, 0.67, 17.848], [-2.892, -0.24, 17.812], [-8.658, -2.944, 19.835], [-5.772, -3.85, 19.838], [-2.871, -4.773, 19.826], [-9.639, -5.664, 19.83], [-6.736, -6.578, 19.832], [-3.834, -7.491, 19.834], [-6.756, 2.498, 19.837], [-3.853, 1.574, 19.826], [-4.814, -10.211, 19.829], [-7.7, -0.232, 19.835], [-4.812, -1.138, 19.832], [-1.927, -2.043, 19.829], [-7.725, -4.763, 21.852], [-4.808, -5.673, 21.806], [-9.593, -1.139, 21.864], [-8.688, -7.479, 21.849], [-5.801, -8.401, 21.816], [-10.584, -3.867, 21.85], [-5.76, 0.676, 21.856], [-2.891, -0.232, 21.864], [-7.718, 4.306, 21.868], [-6.734, -2.035, 21.851], [-3.819, -2.946, 21.818], [-8.634, 1.579, 21.86]]}, "structure_relaxed_in_r2scan": {"lattice_angstrom": [[-7.693, 5.44, 0.0], [-3.846, -10.879, 0.0], [-0.007, -3.632, 39.667]], "species": ["Ag", "Ag", "Ag", "Ag", "Ag", "Ag", "Ag", "Ag", "Ag", "Ag", "Ag", "Ag", "Ag", "Ag", "Ag", "Ag", "Ag", "Ag", "Ag", "Ag", "Ag", "Ag", "Ag", "Ag", "Ag", "Si", "Si", "Si", "Si", "Si", "Si", "Si", "Si", "Si", "Si", "Si", "Si", "Si", "Si", "Si", "Si", "Si", "Si", "Si", "Si", "Si", "Si", "Si", "Si", "Si", "Si", "Si", "Si", "Si", "Si", "Si", "Si", "Si", "Si", "Si", "Si", "Si", "Si", "Si", "Si", "Si", "Si", "Si", "Si", "Si", "Si", "Si", "Si", "Si", "Si", "Si", "Si", "Si", "Si", "Si", "Si", "Si", "Si", "Si", "Si", "Si", "Si", "Si", "Si", "Si", "Si", "Si", "Si", "Si", "Si", "Si", "Si", "Si", "Si", "Si", "Si", "Si", "Si", "Si", "Si", "Si", "Si", "Si", "Si", "Si", "Si", "Si", "Si", "Si", "Si", "Si", "Si", "Si", "Si", "Si", "Si", "Si", "Si", "Si", "Si", "Si", "Si", "Si", "Si", "Si", "Si", "Si", "Si", "Si", "Si", "Si", "Si", "Si", "Si", "Si", "Si", "Si", "Si", "Si", "Si", "Si", "Si", "Si", "Si", "Si", "Si", "Si", "Si", "Si", "Si", "Ag", "Ag", "Ag", "Ag", "Ag", "Ag", "Ag", "Ag", "Ag", "Ag", "Ag", "Ag", "Ag", "Ag", "Ag", "Ag", "Ag", "Ag", "Ag", "Ag", "Ag", "Ag", "Ag", "Ag", "Ag", "Ag", "Ag", "Ag", "Ag", "Ag", "Ag", "Ag", "Ag", "Ag", "Ag", "Ag", "Ag", "Ag", "Ag", "Ag", "Ag", "Ag", "Ag", "Ag", "Ag", "Ag", "Ag", "Ag", "Ag", "Ag", "Ag", "Ag", "Ag", "Ag", "Ag", "Ag", "Ag", "Ag", "Ag", "Ag", "Ag"], "cartesian_positions_angstrom": [[-5.726, -0.212, -15.9], [-3.877, -3.852, -15.893], [-6.723, -2.997, -15.852], [-2.872, -1.058, -15.839], [-4.846, -6.526, -15.798], [-4.751, 2.465, -15.801], [-10.563, -4.751, -15.782], [-9.686, -2.015, -15.757], [-8.635, 0.688, -15.757], [-7.587, 3.392, -15.748], [-7.715, -5.63, -15.751], [-5.725, -9.305, -15.74], [-7.586, -1.196, -13.953], [-2.003, -2.868, -13.957], [-4.793, -2.028, -13.942], [-6.723, -7.465, -13.863], [-6.337, 1.442, -13.696], [-3.234, -5.508, -13.704], [-8.797, -3.842, -13.678], [-0.786, -0.217, -13.678], [-3.895, -8.382, -13.691], [-9.533, -6.551, -13.686], [-5.998, -4.62, -13.466], [-3.578, 0.564, -13.453], [-8.636, 0.691, -12.294], [-5.74, -2.768, -11.603], [-3.851, -1.295, -11.604], [-5.726, -8.126, -11.562], [-7.71, -6.816, -11.551], [-3.794, -6.739, -11.562], [-5.797, 2.687, -11.555], [-9.639, -2.766, -11.534], [-7.647, 4.148, -11.536], [-1.898, -2.579, -11.41], [-7.692, -1.484, -11.409], [-7.68, -5.42, -9.661], [-1.916, 1.358, -9.666], [-5.746, -4.083, -9.644], [-3.849, 0.018, -9.645], [-9.61, -4.09, -9.611], [-3.834, -10.855, -9.61], [-3.83, -5.426, -9.609], [-5.768, 1.356, -9.611], [-1.917, -4.065, -9.571], [-7.684, -0.0, -9.569], [-5.758, -2.721, -7.71], [-5.77, -8.162, -7.729], [-7.681, -6.789, -7.729], [-3.844, -1.349, -7.712], [-9.608, -2.72, -7.694], [-7.69, 4.09, -7.696], [-5.762, 2.738, -7.704], [-3.842, -6.808, -7.704], [-1.919, -2.701, -7.659], [-7.685, -1.37, -7.66], [-5.764, -4.081, -5.778], [-5.763, 1.369, -5.778], [-1.924, -4.085, -5.76], [-5.768, -9.513, -5.786], [-9.611, -4.082, -5.771], [-3.844, 0.004, -5.777], [-7.687, -5.442, -5.784], [0.001, 0.006, -5.77], [-3.846, -5.445, -5.776], [-7.685, 0.01, -5.758], [-3.846, -1.36, -3.846], [-7.693, -6.8, -3.846], [-7.693, 4.08, -3.846], [-3.846, -6.8, -3.846], [-7.693, -1.36, -3.846], [-5.77, -8.159, -3.846], [-5.77, -2.72, -3.846], [-9.616, -2.72, -3.846], [-1.923, -2.72, -3.846], [-5.77, 2.72, -3.846], [-5.77, -9.519, -1.923], [-5.77, -4.08, -1.923], [-9.616, -4.08, -1.923], [-1.923, -4.08, -1.923], [-5.77, 1.36, -1.923], [-3.846, -5.44, -1.923], [-3.846, 0.0, -1.923], [-7.693, 0.0, -1.923], [0.0, 0.0, -1.923], [-7.693, -5.44, -1.923], [-3.846, -6.8, 0.0], [-3.846, -1.36, 0.0], [-7.693, -1.36, 0.0], [-7.693, 4.08, 0.0], [-7.693, -6.8, 0.0], [-1.923, -2.72, 0.0], [-5.77, -8.159, 0.0], [-5.77, 2.72, 0.0], [-9.616, -2.72, 0.0], [-5.77, -2.72, 0.0], [-1.923, -4.08, 1.923], [-5.77, -9.519, 1.923], [-5.77, 1.36, 1.923], [-9.616, -4.08, 1.923], [-5.77, -4.08, 1.923], [0.0, 0.0, 1.923], [-3.846, -5.44, 1.923], [-7.693, -5.44, 1.923], [-7.693, 0.0, 1.923], [-3.846, 0.0, 1.923], [-7.693, 4.08, 3.846], [-3.846, -6.8, 3.846], [-7.693, -6.8, 3.846], [-7.693, -1.36, 3.846], [-3.846, -1.36, 3.846], [-9.616, -2.72, 3.846], [-1.923, -2.72, 3.846], [-5.77, -2.72, 3.846], [-5.77, 2.72, 3.846], [-5.77, -8.159, 3.846], [-9.616, -4.074, 5.776], [-1.925, -4.086, 5.77], [-5.776, -4.077, 5.784], [-5.772, 1.356, 5.777], [-5.778, -9.529, 5.758], [-7.695, -0.006, 5.785], [0.001, 0.006, 5.759], [-3.853, -0.009, 5.777], [-7.698, -5.439, 5.777], [-3.853, -5.437, 5.77], [-7.698, 4.061, 7.658], [-5.778, -8.148, 7.659], [-3.854, -1.376, 7.704], [-9.621, -2.709, 7.702], [-3.855, -6.798, 7.694], [-1.927, -2.729, 7.696], [-7.705, -6.798, 7.71], [-7.693, -1.356, 7.728], [-5.772, 2.71, 7.712], [-5.782, -2.729, 7.728], [-11.546, -5.454, 9.569], [-1.933, 1.36, 9.568], [-9.634, -4.093, 9.607], [-3.849, 0.004, 9.612], [-3.852, -5.428, 9.61], [-1.935, -4.103, 9.61], [-7.717, -5.434, 9.642], [-5.767, 1.344, 9.645], [-7.699, 0.003, 9.666], [-5.783, -4.098, 9.659], [-7.717, 3.94, 11.41], [-5.77, -8.035, 11.406], [-3.823, -6.752, 11.532], [-1.969, -2.786, 11.536], [-3.821, -1.328, 11.555], [-9.669, -2.781, 11.56], [-7.737, -1.396, 11.559], [-5.753, -2.708, 11.552], [-7.721, -6.75, 11.6], [-5.764, 2.657, 11.604], [-0.97, 0.674, 12.295], [-7.45, -4.888, 13.453], [-6.027, 0.806, 13.458], [-9.559, -1.131, 13.687], [-3.92, -2.959, 13.688], [-4.655, -5.67, 13.674], [-8.82, 1.583, 13.678], [-3.273, -0.073, 13.69], [-10.219, -4.006, 13.705], [-6.733, -2.043, 13.862], [-8.66, -7.478, 13.94], [-7.604, 4.233, 13.956], [-5.868, -8.315, 13.951], [-5.741, -3.881, 15.748], [-7.731, -0.208, 15.74], [-4.821, -10.201, 15.753], [-2.021, -2.026, 15.747], [-3.769, -7.498, 15.753], [-2.892, -4.762, 15.78], [-8.609, -2.987, 15.797], [-4.858, -1.097, 15.798], [-6.733, -6.514, 15.849], [-6.736, 2.425, 15.839], [-9.579, -5.661, 15.894], [-3.882, 1.579, 15.897], [-9.601, -1.139, 17.797], [-6.732, -2.041, 17.791], [-3.868, -2.952, 17.806], [-10.594, -3.844, 17.807], [-7.665, -4.743, 17.852], [-4.786, -5.671, 17.808], [-7.728, 4.301, 17.782], [-8.663, -7.482, 17.864], [-5.735, -8.382, 17.802], [-8.679, 1.586, 17.786], [-5.81, 0.663, 17.846], [-2.88, -0.243, 17.816], [-8.658, -2.941, 19.831], [-5.772, -3.841, 19.844], [-2.864, -4.768, 19.827], [-9.64, -5.662, 19.825], [-6.732, -6.574, 19.832], [-3.826, -7.485, 19.84], [-6.756, 2.499, 19.838], [-3.847, 1.572, 19.822], [-4.808, -10.207, 19.834], [-7.703, -0.222, 19.838], [-4.809, -1.134, 19.833], [-1.917, -2.047, 19.828], [-7.73, -4.764, 21.862], [-4.801, -5.666, 21.802], [-9.583, -1.129, 21.884], [-8.679, -7.476, 21.856], [-5.8, -8.404, 21.814], [-10.566, -3.863, 21.858], [-5.751, 0.684, 21.859], [-2.885, -0.227, 21.874], [-7.711, 4.311, 21.868], [-6.739, -2.024, 21.849], [-3.807, -2.931, 21.82], [-8.632, 1.585, 21.88]]}}, {"contact_face": "(311)", "contact_strains_percent": [4.4, -4.4], "area_angstrom2": 83.7, "formula": "Ag54Si104", "electron_barrier_eV": 0.69, "hole_barrier_eV": 0.43, "interface_energy_J_per_m2": 0.99, "k_mesh": [4, 2, 1], "largest_force_eV_per_angstrom": 0.031, "relaxation_settled": true, "thickest_mixed_layer_angstrom": 0.0, "contact_atoms": 54, "contact_atoms_over_3.6_angstrom_from_the_semiconductors": 33, "structure_from_the_learned_potential": {"lattice_angstrom": [[3.846, 5.44, 0.0], [-11.539, 5.44, 0.0], [-0.838, 1.141, 36.493]], "species": ["Ag", "Ag", "Ag", "Ag", "Ag", "Ag", "Ag", "Ag", "Ag", "Ag", "Ag", "Ag", "Ag", "Ag", "Ag", "Si", "Si", "Si", "Si", "Si", "Si", "Si", "Si", "Si", "Si", "Si", "Si", "Si", "Si", "Si", "Si", "Si", "Si", "Si", "Si", "Si", "Si", "Si", "Si", "Si", "Si", "Si", "Si", "Si", "Si", "Si", "Si", "Si", "Si", "Si", "Si", "Si", "Si", "Si", "Si", "Si", "Si", "Si", "Si", "Si", "Si", "Si", "Si", "Si", "Si", "Si", "Si", "Si", "Si", "Si", "Si", "Si", "Si", "Si", "Si", "Si", "Si", "Si", "Si", "Si", "Si", "Si", "Si", "Si", "Si", "Si", "Si", "Si", "Si", "Si", "Si", "Si", "Si", "Si", "Si", "Si", "Si", "Si", "Si", "Si", "Si", "Si", "Si", "Si", "Si", "Si", "Si", "Si", "Si", "Si", "Si", "Si", "Si", "Si", "Si", "Si", "Si", "Si", "Si", "Ag", "Ag", "Ag", "Ag", "Ag", "Ag", "Ag", "Ag", "Ag", "Ag", "Ag", "Ag", "Ag", "Ag", "Ag", "Ag", "Ag", "Ag", "Ag", "Ag", "Ag", "Ag", "Ag", "Ag", "Ag", "Ag", "Ag", "Ag", "Ag", "Ag", "Ag", "Ag", "Ag", "Ag", "Ag", "Ag", "Ag", "Ag", "Ag"], "cartesian_positions_angstrom": [[-9.007, 4.997, -15.27], [1.209, 4.987, -15.179], [-3.867, 4.98, -15.173], [-3.217, 2.304, -15.158], [-4.578, 7.733, -15.162], [-9.66, 7.714, -15.015], [-7.808, 9.761, -14.011], [-6.619, 4.308, -13.872], [-2.014, 7.032, -13.861], [-1.369, 4.321, -13.812], [-0.744, 1.563, -13.734], [-7.116, 7.05, -13.669], [-4.563, 6.165, -12.8], [0.503, 6.238, -12.761], [-9.671, 5.902, -12.736], [-1.917, 8.185, -11.621], [-1.944, 2.702, -11.615], [-9.579, 8.15, -11.623], [-7.734, 4.121, -11.571], [0.025, 4.042, -11.565], [-3.839, 4.115, -11.562], [-5.738, 8.087, -11.548], [-7.628, 9.488, -11.536], [-1.929, 6.82, -9.672], [-1.922, 1.361, -9.65], [-0.011, 5.441, -9.648], [-9.596, 6.834, -9.639], [0.019, 0.021, -9.642], [-7.689, 5.452, -9.627], [-3.827, 5.433, -9.607], [-5.752, 6.784, -9.591], [-5.763, 2.717, -7.719], [-1.913, 2.715, -7.705], [-7.687, 9.537, -7.706], [-7.687, 4.081, -7.704], [-0.001, 4.091, -7.701], [1.926, 2.74, -7.697], [-5.768, 8.166, -7.687], [-3.833, 4.071, -7.686], [-5.768, 6.801, -5.768], [-1.923, 6.804, -5.779], [-9.61, 6.805, -5.776], [-1.918, 1.36, -5.774], [-7.689, 5.44, -5.774], [-3.845, 5.44, -5.768], [-11.534, 5.445, -5.77], [-0.001, 5.445, -5.77], [-7.693, 4.08, -3.846], [-3.846, 4.08, -3.846], [-7.693, 9.519, -3.846], [0.0, 4.08, -3.846], [-5.77, 8.159, -3.846], [-5.77, 2.72, -3.846], [-9.616, 8.159, -3.846], [-1.923, 2.72, -3.846], [-5.77, 6.8, -1.923], [-1.923, 6.8, -1.923], [-9.616, 6.8, -1.923], [-1.923, 1.36, -1.923], [-7.693, 5.44, -1.923], [-3.846, 5.44, -1.923], [-11.539, 5.44, -1.923], [0.0, 5.44, -1.923], [-7.693, 4.08, 0.0], [-3.846, 4.08, 0.0], [-7.693, 9.519, 0.0], [0.0, 4.08, 0.0], [-5.77, 8.159, 0.0], [-5.77, 2.72, 0.0], [-9.616, 8.159, 0.0], [-1.923, 2.72, 0.0], [-5.77, 6.8, 1.923], [-1.923, 6.8, 1.923], [-9.616, 6.8, 1.923], [-1.923, 1.36, 1.923], [-7.693, 5.44, 1.923], [-3.846, 5.44, 1.923], [-11.539, 5.44, 1.923], [0.0, 5.44, 1.923], [-7.693, 4.08, 3.846], [-3.846, 4.08, 3.846], [-7.693, 9.519, 3.846], [0.0, 4.08, 3.846], [-5.77, 8.159, 3.846], [-5.77, 2.72, 3.846], [-9.616, 8.159, 3.846], [-1.923, 2.72, 3.846], [-5.769, 6.799, 5.77], [-1.928, 6.802, 5.771], [-9.622, 6.792, 5.766], [-1.929, 1.359, 5.775], [-7.696, 5.442, 5.772], [-3.847, 5.436, 5.773], [-11.549, 5.436, 5.776], [-0.006, 5.439, 5.766], [-0.004, 4.07, 7.683], [-5.778, 8.165, 7.692], [-5.782, 2.726, 7.694], [-7.706, 9.51, 7.705], [-3.848, 4.073, 7.702], [1.914, 2.704, 7.695], [-7.702, 4.088, 7.704], [-1.924, 2.706, 7.716], [-0.02, 5.444, 9.596], [-1.945, 6.8, 9.616], [-9.637, 6.769, 9.622], [-3.86, 5.437, 9.625], [-5.768, 6.816, 9.631], [-7.688, 5.446, 9.641], [-1.934, 1.343, 9.655], [-7.717, 10.835, 9.67], [1.851, 2.728, 11.52], [-0.026, 4.128, 11.546], [-1.939, 2.743, 11.559], [-1.923, 8.112, 11.578], [-3.888, 4.11, 11.581], [-5.757, 8.136, 11.599], [-7.682, 4.096, 11.588], [-7.71, 9.47, 11.645], [-5.704, 5.882, 12.728], [-10.823, 6.16, 12.763], [-0.71, 6.196, 12.797], [1.908, 5.171, 13.56], [-3.733, 7.866, 13.723], [-3.218, 5.124, 13.844], [-8.262, 5.194, 13.824], [-8.936, 7.899, 13.933], [-2.476, 2.417, 13.964], [-7.115, 9.909, 15.055], [-0.621, 4.474, 15.08], [-6.386, 7.218, 15.103], [-5.794, 4.446, 15.187], [-1.348, 7.208, 15.248], [-0.02, 1.762, 15.235], [1.877, 3.722, 16.35], [1.214, 6.389, 16.355], [-3.245, 3.697, 16.375], [-3.906, 6.415, 16.337], [-4.547, 9.124, 16.299], [-9.016, 6.398, 16.33], [-0.121, 0.246, 17.642], [-0.756, 2.988, 17.641], [-1.402, 5.685, 17.66], [-5.907, 2.981, 17.686], [-6.527, 5.705, 17.636], [-7.156, 8.415, 17.582], [-9.755, 7.651, 18.823], [1.12, 4.908, 18.887], [-3.354, 2.197, 18.844], [-3.993, 4.923, 18.85], [-4.645, 7.643, 18.842], [-9.113, 4.911, 18.805], [-7.926, 9.611, 20.103], [-0.847, 1.508, 20.122], [-1.484, 4.191, 20.168], [-2.145, 6.922, 20.158], [-6.629, 4.214, 20.155], [-7.252, 6.931, 20.15]]}, "structure_relaxed_in_r2scan": {"lattice_angstrom": [[3.846, 5.44, 0.0], [-11.539, 5.44, 0.0], [-0.864, 1.101, 36.473]], "species": ["Ag", "Ag", "Ag", "Ag", "Ag", "Ag", "Ag", "Ag", "Ag", "Ag", "Ag", "Ag", "Ag", "Ag", "Ag", "Si", "Si", "Si", "Si", "Si", "Si", "Si", "Si", "Si", "Si", "Si", "Si", "Si", "Si", "Si", "Si", "Si", "Si", "Si", "Si", "Si", "Si", "Si", "Si", "Si", "Si", "Si", "Si", "Si", "Si", "Si", "Si", "Si", "Si", "Si", "Si", "Si", "Si", "Si", "Si", "Si", "Si", "Si", "Si", "Si", "Si", "Si", "Si", "Si", "Si", "Si", "Si", "Si", "Si", "Si", "Si", "Si", "Si", "Si", "Si", "Si", "Si", "Si", "Si", "Si", "Si", "Si", "Si", "Si", "Si", "Si", "Si", "Si", "Si", "Si", "Si", "Si", "Si", "Si", "Si", "Si", "Si", "Si", "Si", "Si", "Si", "Si", "Si", "Si", "Si", "Si", "Si", "Si", "Si", "Si", "Si", "Si", "Si", "Si", "Si", "Si", "Si", "Si", "Si", "Ag", "Ag", "Ag", "Ag", "Ag", "Ag", "Ag", "Ag", "Ag", "Ag", "Ag", "Ag", "Ag", "Ag", "Ag", "Ag", "Ag", "Ag", "Ag", "Ag", "Ag", "Ag", "Ag", "Ag", "Ag", "Ag", "Ag", "Ag", "Ag", "Ag", "Ag", "Ag", "Ag", "Ag", "Ag", "Ag", "Ag", "Ag", "Ag"], "cartesian_positions_angstrom": [[-8.98, 5.028, -15.26], [1.217, 5.009, -15.173], [-3.857, 4.998, -15.127], [-3.191, 2.324, -15.123], [-4.582, 7.755, -15.126], [-9.662, 7.738, -14.953], [-7.778, 9.781, -14.004], [-6.63, 4.309, -13.862], [-2.013, 7.015, -13.832], [-1.324, 4.326, -13.828], [-0.737, 1.566, -13.714], [-7.101, 7.044, -13.682], [-4.579, 6.172, -12.762], [0.542, 6.223, -12.732], [-9.632, 5.899, -12.719], [-1.951, 8.2, -11.61], [-1.948, 2.699, -11.606], [-9.574, 8.16, -11.632], [-7.768, 4.115, -11.569], [0.015, 4.03, -11.563], [-3.852, 4.099, -11.592], [-5.767, 8.083, -11.542], [-7.631, 9.499, -11.531], [-1.939, 6.804, -9.666], [-1.929, 1.348, -9.635], [-0.016, 5.43, -9.635], [-9.604, 6.83, -9.635], [0.02, 0.02, -9.627], [-7.699, 5.442, -9.616], [-3.835, 5.414, -9.613], [-5.764, 6.77, -9.586], [-5.767, 2.713, -7.723], [-1.921, 2.707, -7.702], [-7.689, 9.53, -7.705], [-7.692, 4.074, -7.702], [-0.01, 4.084, -7.698], [1.92, 2.74, -7.703], [-5.772, 8.156, -7.689], [-3.836, 4.067, -7.688], [-5.771, 6.8, -5.766], [-1.924, 6.805, -5.782], [-9.613, 6.805, -5.779], [-1.92, 1.356, -5.771], [-7.692, 5.434, -5.776], [-3.845, 5.437, -5.771], [-11.536, 5.439, -5.773], [-0.004, 5.441, -5.772], [-7.693, 4.08, -3.846], [-3.846, 4.08, -3.846], [-7.693, 9.519, -3.846], [0.0, 4.08, -3.846], [-5.77, 8.159, -3.846], [-5.77, 2.72, -3.846], [-9.616, 8.159, -3.846], [-1.923, 2.72, -3.846], [-5.77, 6.8, -1.923], [-1.923, 6.8, -1.923], [-9.616, 6.8, -1.923], [-1.923, 1.36, -1.923], [-7.693, 5.44, -1.923], [-3.846, 5.44, -1.923], [-11.539, 5.44, -1.923], [0.0, 5.44, -1.923], [-7.693, 4.08, 0.0], [-3.846, 4.08, 0.0], [-7.693, 9.519, 0.0], [0.0, 4.08, 0.0], [-5.77, 8.159, 0.0], [-5.77, 2.72, 0.0], [-9.616, 8.159, 0.0], [-1.923, 2.72, 0.0], [-5.77, 6.8, 1.923], [-1.923, 6.8, 1.923], [-9.616, 6.8, 1.923], [-1.923, 1.36, 1.923], [-7.693, 5.44, 1.923], [-3.846, 5.44, 1.923], [-11.539, 5.44, 1.923], [0.0, 5.44, 1.923], [-7.693, 4.08, 3.846], [-3.846, 4.08, 3.846], [-7.693, 9.519, 3.846], [0.0, 4.08, 3.846], [-5.77, 8.159, 3.846], [-5.77, 2.72, 3.846], [-9.616, 8.159, 3.846], [-1.923, 2.72, 3.846], [-5.768, 6.803, 5.776], [-1.927, 6.804, 5.772], [-9.62, 6.795, 5.766], [-1.927, 1.367, 5.781], [-7.695, 5.442, 5.772], [-3.847, 5.435, 5.775], [-11.549, 5.437, 5.779], [-0.002, 5.44, 5.768], [0.002, 4.077, 7.69], [-5.773, 8.173, 7.696], [-5.782, 2.73, 7.69], [-7.704, 9.513, 7.712], [-3.851, 4.082, 7.707], [1.917, 2.706, 7.692], [-7.696, 4.095, 7.705], [-1.924, 2.718, 7.718], [-0.009, 5.455, 9.596], [-1.939, 6.808, 9.604], [-9.633, 6.771, 9.607], [-3.855, 5.448, 9.625], [-5.765, 6.834, 9.633], [-7.677, 5.457, 9.633], [-1.93, 1.36, 9.652], [-7.714, 10.847, 9.664], [1.857, 2.732, 11.51], [-0.013, 4.129, 11.554], [-1.928, 2.758, 11.568], [-1.909, 8.12, 11.574], [-3.879, 4.116, 11.587], [-5.751, 8.157, 11.621], [-7.656, 4.093, 11.587], [-7.718, 9.471, 11.652], [-5.69, 5.893, 12.723], [-10.838, 6.183, 12.728], [-0.717, 6.207, 12.765], [1.919, 5.195, 13.567], [-3.716, 7.873, 13.752], [-3.212, 5.146, 13.842], [-8.257, 5.206, 13.81], [-8.964, 7.903, 13.938], [-2.476, 2.418, 13.966], [-7.127, 9.902, 15.023], [-0.591, 4.47, 15.037], [-6.376, 7.219, 15.083], [-5.789, 4.438, 15.169], [-1.351, 7.189, 15.236], [-0.018, 1.75, 15.225], [1.876, 3.718, 16.351], [1.22, 6.39, 16.353], [-3.245, 3.7, 16.36], [-3.909, 6.412, 16.343], [-4.544, 9.127, 16.285], [-9.009, 6.398, 16.323], [-0.107, 0.233, 17.633], [-0.754, 2.975, 17.631], [-1.404, 5.664, 17.642], [-5.906, 2.967, 17.678], [-6.52, 5.69, 17.627], [-7.148, 8.399, 17.574], [-9.762, 7.65, 18.829], [1.115, 4.907, 18.878], [-3.372, 2.192, 18.842], [-4.01, 4.916, 18.855], [-4.652, 7.64, 18.851], [-9.111, 4.903, 18.804], [-7.936, 9.593, 20.097], [-0.856, 1.49, 20.118], [-1.492, 4.169, 20.161], [-2.162, 6.902, 20.149], [-6.631, 4.184, 20.172], [-7.256, 6.908, 20.146]]}}, {"contact_face": "(111)", "contact_strains_percent": [2.0, -6.3], "area_angstrom2": 83.7, "formula": "Ag72Si104", "electron_barrier_eV": 0.63, "hole_barrier_eV": 0.49, "interface_energy_J_per_m2": 0.82, "k_mesh": [6, 2, 1], "largest_force_eV_per_angstrom": 0.023, "relaxation_settled": true, "thickest_mixed_layer_angstrom": 0.0, "contact_atoms": 72, "contact_atoms_over_3.6_angstrom_from_the_semiconductors": 48, "structure_from_the_learned_potential": {"lattice_angstrom": [[0.0, 5.44, 0.0], [-15.386, 0.0, 0.0], [6.683, -0.075, 39.673]], "species": ["Ag", "Ag", "Ag", "Ag", "Ag", "Ag", "Ag", "Ag", "Ag", "Ag", "Ag", "Ag", "Ag", "Ag", "Ag", "Ag", "Ag", "Ag", "Ag", "Ag", "Ag", "Ag", "Ag", "Ag", "Si", "Si", "Si", "Si", "Si", "Si", "Si", "Si", "Si", "Si", "Si", "Si", "Si", "Si", "Si", "Si", "Si", "Si", "Si", "Si", "Si", "Si", "Si", "Si", "Si", "Si", "Si", "Si", "Si", "Si", "Si", "Si", "Si", "Si", "Si", "Si", "Si", "Si", "Si", "Si", "Si", "Si", "Si", "Si", "Si", "Si", "Si", "Si", "Si", "Si", "Si", "Si", "Si", "Si", "Si", "Si", "Si", "Si", "Si", "Si", "Si", "Si", "Si", "Si", "Si", "Si", "Si", "Si", "Si", "Si", "Si", "Si", "Si", "Si", "Si", "Si", "Si", "Si", "Si", "Si", "Si", "Si", "Si", "Si", "Si", "Si", "Si", "Si", "Si", "Si", "Si", "Si", "Si", "Si", "Si", "Si", "Si", "Si", "Si", "Si", "Si", "Si", "Si", "Si", "Ag", "Ag", "Ag", "Ag", "Ag", "Ag", "Ag", "Ag", "Ag", "Ag", "Ag", "Ag", "Ag", "Ag", "Ag", "Ag", "Ag", "Ag", "Ag", "Ag", "Ag", "Ag", "Ag", "Ag", "Ag", "Ag", "Ag", "Ag", "Ag", "Ag", "Ag", "Ag", "Ag", "Ag", "Ag", "Ag", "Ag", "Ag", "Ag", "Ag", "Ag", "Ag", "Ag", "Ag", "Ag", "Ag", "Ag", "Ag"], "cartesian_positions_angstrom": [[-11.847, 3.322, -16.285], [-1.591, 3.337, -16.28], [-6.726, 3.384, -16.263], [-9.268, 4.696, -16.26], [-14.408, 1.98, -16.246], [-4.114, 1.988, -16.238], [-4.135, 4.73, -16.208], [-14.357, 4.721, -16.192], [-1.526, 0.601, -16.149], [-9.221, 1.952, -16.134], [-11.773, 0.613, -16.131], [-6.646, 0.677, -16.116], [-5.116, 3.346, -13.968], [-10.261, 3.378, -13.962], [-0.001, 3.311, -13.948], [-7.698, 4.798, -13.875], [-12.867, 1.937, -13.853], [-2.512, 1.936, -13.845], [-2.587, 4.696, -13.777], [-12.788, 4.695, -13.768], [-7.684, 2.035, -13.585], [-15.377, 0.586, -13.34], [-10.277, 0.663, -13.237], [-5.1, 0.638, -13.233], [-3.888, 4.134, -11.582], [-11.474, 4.124, -11.579], [-1.897, 2.797, -11.566], [-13.463, 2.782, -11.563], [-9.607, 2.631, -11.535], [-5.75, 2.633, -11.536], [-7.679, 4.007, -11.51], [-15.366, 4.18, -11.503], [-1.932, 1.396, -9.66], [-13.435, 1.391, -9.653], [-11.532, 5.446, -9.632], [-3.834, 5.449, -9.631], [-7.684, 5.42, -9.627], [-9.607, 1.328, -9.6], [-5.76, 1.328, -9.602], [-15.378, 0.077, -9.604], [-1.916, 2.733, -7.71], [-13.455, 2.733, -7.709], [-9.61, 2.721, -7.694], [-15.378, 4.102, -7.705], [-5.762, 2.721, -7.696], [-11.533, 4.086, -7.703], [-3.837, 4.086, -7.704], [-7.686, 4.077, -7.69], [-13.461, 1.368, -5.78], [-9.614, 1.362, -5.771], [-5.762, 1.362, -5.772], [-1.917, 1.369, -5.781], [-11.539, 0.003, -5.774], [-7.689, 0.004, -5.769], [-3.84, 0.002, -5.774], [0.003, 0.004, -5.77], [-11.539, 4.08, -3.846], [-7.693, 4.08, -3.846], [-3.846, 4.08, -3.846], [0.0, 4.08, -3.846], [-9.616, 2.72, -3.846], [-5.77, 2.72, -3.846], [-1.923, 2.72, -3.846], [-13.462, 2.72, -3.846], [-9.616, 1.36, -1.923], [-5.77, 1.36, -1.923], [-1.923, 1.36, -1.923], [-13.462, 1.36, -1.923], [-7.693, 0.0, -1.923], [-3.846, 0.0, -1.923], [0.0, 0.0, -1.923], [-11.539, 0.0, -1.923], [-7.693, 4.08, 0.0], [-3.846, 4.08, 0.0], [0.0, 4.08, 0.0], [-11.539, 4.08, 0.0], [-5.77, 2.72, 0.0], [-1.923, 2.72, 0.0], [-13.462, 2.72, 0.0], [-9.616, 2.72, 0.0], [-5.77, 1.36, 1.923], [-1.923, 1.36, 1.923], [-13.462, 1.36, 1.923], [-9.616, 1.36, 1.923], [-3.846, 0.0, 1.923], [0.0, 0.0, 1.923], [-11.539, 0.0, 1.923], [-7.693, 0.0, 1.923], [-3.846, 4.08, 3.846], [0.0, 4.08, 3.846], [-11.539, 4.08, 3.846], [-7.693, 4.08, 3.846], [-1.923, 2.72, 3.846], [-13.462, 2.72, 3.846], [-9.616, 2.72, 3.846], [-5.77, 2.72, 3.846], [-1.924, 1.355, 5.768], [-13.462, 1.363, 5.778], [-9.622, 1.363, 5.779], [-5.777, 1.356, 5.769], [0.0, -0.003, 5.776], [-11.543, -0.003, 5.773], [-7.701, -0.004, 5.776], [-3.851, -0.002, 5.771], [-3.854, 4.064, 7.688], [-15.392, 4.072, 7.701], [-7.701, 4.074, 7.703], [-1.931, 2.708, 7.693], [-5.778, 2.709, 7.695], [-11.545, 4.09, 7.707], [-13.47, 2.721, 7.71], [-9.623, 2.721, 7.712], [-1.933, 1.307, 9.594], [-5.78, 1.312, 9.599], [-11.55, 0.061, 9.609], [-3.858, 5.403, 9.626], [-7.706, 5.433, 9.632], [-15.395, 5.427, 9.631], [-13.493, 1.374, 9.653], [-9.609, 1.38, 9.659], [-3.858, 3.984, 11.508], [-11.559, 4.162, 11.508], [-1.934, 2.605, 11.527], [-5.788, 2.61, 11.535], [-9.641, 2.781, 11.562], [-13.464, 2.766, 11.56], [-0.07, 4.1, 11.576], [-7.647, 4.112, 11.578], [-1.284, 0.618, 13.217], [-6.45, 0.588, 13.222], [-11.566, 0.507, 13.395], [-3.873, 1.987, 13.568], [-14.152, 4.637, 13.772], [-8.963, 4.631, 13.777], [-9.037, 1.872, 13.822], [-14.086, 1.879, 13.829], [-3.852, 4.751, 13.877], [-11.556, 3.227, 13.926], [-1.295, 3.332, 13.953], [-6.434, 3.293, 13.964], [-2.334, 1.874, 16.111], [-4.913, 0.608, 16.114], [-15.167, 0.539, 16.119], [-10.024, 0.533, 16.137], [-12.577, 4.629, 16.19], [-7.42, 4.657, 16.211], [-7.442, 1.915, 16.222], [-12.537, 1.887, 16.222], [-4.825, 3.315, 16.256], [-9.967, 3.266, 16.263], [-2.285, 4.619, 16.265], [-15.094, 3.247, 16.277], [-5.814, 4.649, 18.616], [-5.807, 1.917, 18.622], [-8.383, 0.557, 18.611], [-10.948, 4.64, 18.616], [-8.375, 3.28, 18.647], [-10.939, 1.907, 18.623], [-13.519, 0.551, 18.601], [-0.673, 4.629, 18.645], [-13.502, 3.268, 18.648], [-0.705, 1.894, 18.6], [-3.258, 0.549, 18.595], [-3.243, 3.261, 18.645], [-6.74, 0.554, 21.064], [-6.756, 3.273, 21.014], [-9.324, 1.906, 21.033], [-11.876, 0.555, 21.054], [-9.308, 4.639, 21.051], [-11.885, 3.279, 21.015], [-14.454, 1.913, 21.041], [-1.615, 0.548, 21.071], [-14.442, 4.645, 21.054], [-1.628, 3.261, 21.023], [-4.169, 1.895, 21.061], [-4.196, 4.63, 21.026]]}, "structure_relaxed_in_r2scan": {"lattice_angstrom": [[0.0, 5.44, 0.0], [-15.386, 0.0, 0.0], [6.709, -0.07, 39.65]], "species": ["Ag", "Ag", "Ag", "Ag", "Ag", "Ag", "Ag", "Ag", "Ag", "Ag", "Ag", "Ag", "Ag", "Ag", "Ag", "Ag", "Ag", "Ag", "Ag", "Ag", "Ag", "Ag", "Ag", "Ag", "Si", "Si", "Si", "Si", "Si", "Si", "Si", "Si", "Si", "Si", "Si", "Si", "Si", "Si", "Si", "Si", "Si", "Si", "Si", "Si", "Si", "Si", "Si", "Si", "Si", "Si", "Si", "Si", "Si", "Si", "Si", "Si", "Si", "Si", "Si", "Si", "Si", "Si", "Si", "Si", "Si", "Si", "Si", "Si", "Si", "Si", "Si", "Si", "Si", "Si", "Si", "Si", "Si", "Si", "Si", "Si", "Si", "Si", "Si", "Si", "Si", "Si", "Si", "Si", "Si", "Si", "Si", "Si", "Si", "Si", "Si", "Si", "Si", "Si", "Si", "Si", "Si", "Si", "Si", "Si", "Si", "Si", "Si", "Si", "Si", "Si", "Si", "Si", "Si", "Si", "Si", "Si", "Si", "Si", "Si", "Si", "Si", "Si", "Si", "Si", "Si", "Si", "Si", "Si", "Ag", "Ag", "Ag", "Ag", "Ag", "Ag", "Ag", "Ag", "Ag", "Ag", "Ag", "Ag", "Ag", "Ag", "Ag", "Ag", "Ag", "Ag", "Ag", "Ag", "Ag", "Ag", "Ag", "Ag", "Ag", "Ag", "Ag", "Ag", "Ag", "Ag", "Ag", "Ag", "Ag", "Ag", "Ag", "Ag", "Ag", "Ag", "Ag", "Ag", "Ag", "Ag", "Ag", "Ag", "Ag", "Ag", "Ag", "Ag"], "cartesian_positions_angstrom": [[-11.859, 3.323, -16.265], [-1.603, 3.336, -16.26], [-6.739, 3.373, -16.258], [-9.272, 4.687, -16.266], [-14.41, 1.978, -16.25], [-4.123, 1.982, -16.229], [-4.145, 4.724, -16.206], [-14.374, 4.72, -16.174], [-1.542, 0.606, -16.154], [-9.236, 1.942, -16.136], [-11.785, 0.608, -16.13], [-6.657, 0.664, -16.125], [-5.142, 3.324, -13.968], [-10.258, 3.36, -13.961], [-0.007, 3.306, -13.942], [-7.705, 4.794, -13.876], [-12.888, 1.931, -13.848], [-2.503, 1.926, -13.829], [-2.62, 4.686, -13.796], [-12.768, 4.693, -13.761], [-7.692, 2.027, -13.616], [-15.382, 0.572, -13.344], [-10.278, 0.654, -13.19], [-5.108, 0.623, -13.186], [-3.892, 4.124, -11.565], [-11.462, 4.119, -11.556], [-1.9, 2.809, -11.544], [-13.456, 2.802, -11.547], [-9.608, 2.64, -11.516], [-5.742, 2.64, -11.515], [-7.675, 3.996, -11.506], [-15.367, 4.178, -11.495], [-1.93, 1.394, -9.65], [-13.43, 1.393, -9.65], [-11.528, 5.448, -9.619], [-3.83, 5.448, -9.622], [-7.679, 5.418, -9.623], [-9.6, 1.323, -9.588], [-5.758, 1.323, -9.588], [-15.373, 0.085, -9.599], [-1.915, 2.735, -7.71], [-13.454, 2.735, -7.711], [-9.607, 2.722, -7.692], [-15.378, 4.1, -7.71], [-5.76, 2.722, -7.692], [-11.533, 4.082, -7.7], [-3.834, 4.083, -7.702], [-7.683, 4.071, -7.693], [-13.46, 1.366, -5.782], [-9.613, 1.36, -5.769], [-5.763, 1.36, -5.769], [-1.916, 1.366, -5.781], [-11.537, 0.003, -5.774], [-7.688, 0.002, -5.772], [-3.839, 0.003, -5.774], [0.005, 0.002, -5.771], [-11.539, 4.08, -3.846], [-7.693, 4.08, -3.846], [-3.846, 4.08, -3.846], [0.0, 4.08, -3.846], [-9.616, 2.72, -3.846], [-5.77, 2.72, -3.846], [-1.923, 2.72, -3.846], [-13.462, 2.72, -3.846], [-9.616, 1.36, -1.923], [-5.77, 1.36, -1.923], [-1.923, 1.36, -1.923], [-13.462, 1.36, -1.923], [-7.693, 0.0, -1.923], [-3.846, 0.0, -1.923], [0.0, 0.0, -1.923], [-11.539, 0.0, -1.923], [-7.693, 4.08, 0.0], [-3.846, 4.08, 0.0], [0.0, 4.08, 0.0], [-11.539, 4.08, 0.0], [-5.77, 2.72, 0.0], [-1.923, 2.72, 0.0], [-13.462, 2.72, 0.0], [-9.616, 2.72, 0.0], [-5.77, 1.36, 1.923], [-1.923, 1.36, 1.923], [-13.462, 1.36, 1.923], [-9.616, 1.36, 1.923], [-3.846, 0.0, 1.923], [0.0, 0.0, 1.923], [-11.539, 0.0, 1.923], [-7.693, 0.0, 1.923], [-3.846, 4.08, 3.846], [0.0, 4.08, 3.846], [-11.539, 4.08, 3.846], [-7.693, 4.08, 3.846], [-1.923, 2.72, 3.846], [-13.462, 2.72, 3.846], [-9.616, 2.72, 3.846], [-5.77, 2.72, 3.846], [-1.927, 1.356, 5.767], [-13.464, 1.363, 5.781], [-9.624, 1.363, 5.781], [-5.778, 1.357, 5.768], [-0.002, -0.0, 5.774], [-11.544, -0.002, 5.774], [-7.701, -0.0, 5.775], [-3.852, -0.001, 5.772], [-3.856, 4.063, 7.69], [-15.392, 4.074, 7.698], [-7.706, 4.075, 7.7], [-1.933, 2.715, 7.69], [-5.78, 2.715, 7.691], [-11.548, 4.094, 7.714], [-13.471, 2.728, 7.712], [-9.626, 2.727, 7.712], [-1.941, 1.311, 9.582], [-5.781, 1.313, 9.585], [-11.552, 0.076, 9.606], [-3.861, 5.406, 9.621], [-7.708, 5.439, 9.619], [-15.399, 5.438, 9.616], [-13.497, 1.383, 9.651], [-9.609, 1.384, 9.652], [-3.864, 3.982, 11.504], [-11.559, 4.164, 11.499], [-1.934, 2.624, 11.511], [-5.797, 2.625, 11.514], [-9.636, 2.8, 11.544], [-13.475, 2.792, 11.548], [-0.084, 4.106, 11.552], [-7.644, 4.113, 11.56], [-1.278, 0.612, 13.174], [-6.447, 0.579, 13.176], [-11.565, 0.501, 13.397], [-3.869, 1.979, 13.601], [-14.178, 4.635, 13.77], [-8.934, 4.624, 13.8], [-9.052, 1.865, 13.814], [-14.065, 1.875, 13.83], [-3.847, 4.748, 13.884], [-11.553, 3.231, 13.928], [-1.304, 3.312, 13.961], [-6.412, 3.275, 13.97], [-2.327, 1.871, 16.124], [-4.906, 0.599, 16.13], [-15.162, 0.538, 16.125], [-10.017, 0.538, 16.149], [-12.571, 4.644, 16.175], [-7.416, 4.657, 16.212], [-7.439, 1.916, 16.221], [-12.542, 1.902, 16.238], [-4.82, 3.308, 16.258], [-9.961, 3.265, 16.253], [-2.288, 4.617, 16.276], [-15.09, 3.252, 16.265], [-5.812, 4.646, 18.608], [-5.8, 1.916, 18.628], [-8.376, 0.56, 18.612], [-10.939, 4.639, 18.607], [-8.37, 3.281, 18.635], [-10.934, 1.91, 18.623], [-13.511, 0.549, 18.601], [-0.668, 4.627, 18.649], [-13.494, 3.273, 18.639], [-0.692, 1.894, 18.588], [-3.248, 0.55, 18.602], [-3.24, 3.258, 18.643], [-6.736, 0.55, 21.047], [-6.752, 3.275, 21.008], [-9.315, 1.911, 21.02], [-11.871, 0.558, 21.035], [-9.306, 4.64, 21.042], [-11.877, 3.28, 21.012], [-14.448, 1.914, 21.02], [-1.612, 0.548, 21.05], [-14.432, 4.645, 21.046], [-1.62, 3.257, 21.01], [-4.17, 1.896, 21.059], [-4.19, 4.629, 21.007]]}}], "run_times": ["structure search with the learned potential PET-MAD, 8 runs (80 to 216 atoms): 539 to 936 s each on 16 vCPUs (AMD EPYC, Intel Xeon).", "r²SCAN relaxation in our DFT code, 4 runs (158 to 216 atoms): 111 to 393 s each on 16 vCPUs (AMD EPYC).", "r²SCAN single point in our DFT code (170 atoms): 897 s on 16 vCPUs (AMD EPYC).", "r²SCAN single point in our DFT code, 3 runs (158 to 216 atoms): 169 to 303 s each on 16 vCPUs (AMD EPYC, Intel Xeon)."]}